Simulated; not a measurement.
{"material": "amorphous Y₁O₁.₂₉N₀.₁₄ on 4H-SiC", "family": "amorphous insulators on GaN and silicon carbide", "design": {"channel": "4H-SiC", "host": "Y", "guest": "Y", "share": 0.1, "nitrogen": 0.1}, "what": "one periodic stack of amorphous Y₁O₁.₂₉N₀.₁₄ and 4H-SiC(0001), with two interfaces", "formula": "Y38C120H24N6O60Si120", "method": "Quenched from the melt with the learned potential PET-MAD, and partly relaxed in r²SCAN with the channel's inner planes held. The barriers use this stack's line-up, HSE06 edges for the channel, and dielectric-dependent PBE0 edges for the vibrating glass. The channel is two mirrored halves, whose backs are capped with hydrogen and face each other across a gap.", "check_against_measurements": {"summary": "Barriers for holes were compared with 18 photoemission values from three groups, mostly of simple oxides on GaN. A change of insulator within one group's values was 0.63 eV off, against 1.03 eV for predicting no change, but among the metal oxides alone it was hardly better than predicting no change. Barriers for electrons failed the same check (1.6 eV off, no better than no change), and oxynitrides, the interface's own dipole and the other properties are unchecked.", "properties": {"barrier for holes": {"bar": "missed, with an error in a change of 0.63 eV, where 0.5 was allowed and predicting no change gives 1.03", "least_change_taken_as_resolved": "0.65 eV"}}, "failed": {"barrier for electrons": "an error in a change of 1.63 eV, against a bar of 0.50 and 1.60 for predicting no change"}}, "known_limit": "Against 12 measured cases on GaN and SiC, ten of this method's conduction edges were within about 0.8 eV, as often high as low. MgO's was about 3 eV too low, and that of an oxide of Al and Ti 1.5 eV too high. So a change in the barrier for electrons between insulators was no better than predicting none.", "caveats": ["By our own rule, a cell is partly crystallised if its cations' strongest Bragg peak is over half a perfect crystal's. Glassy ones have 0.15 to 0.4 of it, and some lie between.", "The hybrid's gaps of these glasses can miss those of real films by about 2 eV either way. Silica's is 9.9 eV against a measured 8.9 (Afanas'ev and Stesmans, 2000), and MgO's barriers on GaN are 2.3 eV for holes and 0.1 for electrons, against a measured 1.2 and 2.8 (Supardan and colleagues, 2019)."], "quench_ps": 13.8, "partly_crystallised": false, "strongest_bragg_peak_of_the_cations": 0.301, "barriers_ev": {"electrons": 0.516, "holes": 0.654}, "r2scan_gap_at_one_k_point_ev": 1.264, "largest_force_left_ev_angstrom": 0.521, "structure_from_learned_potential": {"lattice_angstrom": [[9.228, 5.328, 0.0], [-9.228, 5.328, 0.0], [0.0, 0.0, 46.028]], "sites_fractional": [["Si", 0.9937, 0.499, 0.5944], ["Si", 0.1623, 0.8303, 0.5968], ["Si", 0.0027, 0.0026, 0.5958], ["Si", 0.1623, 0.333, 0.5944], ["Si", 0.3316, 0.6683, 0.5962], ["Si", 0.3308, 0.1671, 0.5957], ["Si", 0.4994, 0.5021, 0.5952], ["Si", 0.6678, 0.8375, 0.5963], ["Si", 0.5024, 0.0033, 0.5978], ["Si", 0.665, 0.3368, 0.5979], ["Si", 0.8317, 0.6696, 0.5957], ["Si", 0.8335, 0.1692, 0.5968], ["C", 0.1648, 0.6661, 0.5822], ["C", 0.3329, 0.9994, 0.5835], ["C", 0.1666, 0.168, 0.5815], ["C", 0.332, 0.5017, 0.5822], ["C", 0.4997, 0.8359, 0.5833], ["C", 0.4986, 0.3339, 0.5826], ["C", 0.6655, 0.6701, 0.5822], ["C", 0.8344, 0.0022, 0.5827], ["C", 0.666, 0.1696, 0.5835], ["C", 0.8284, 0.5013, 0.582], ["C", 0.9995, 0.8345, 0.5821], ["C", 0.9967, 0.3337, 0.5813], ["Si", 0.1665, 0.6667, 0.5409], ["Si", 0.3335, 0.9998, 0.5415], ["Si", 0.1666, 0.1667, 0.5405], ["Si", 0.3331, 0.5005, 0.5408], ["Si", 0.5, 0.8341, 0.5413], ["Si", 0.5, 0.3333, 0.5411], ["Si", 0.6666, 0.6675, 0.5408], ["Si", 0.8335, 0.0003, 0.5411], ["Si", 0.6663, 0.1673, 0.5416], ["Si", 0.8319, 0.4999, 0.5409], ["Si", 1.0, 0.8335, 0.5409], ["Si", 0.999, 0.333, 0.5405], ["C", 0.1667, 0.5, 0.5271], ["C", 0.3333, 0.8333, 0.5271], ["C", 0.1667, 1.0, 0.5271], ["C", 0.3333, 0.3333, 0.5271], ["C", 0.5, 0.6667, 0.5271], ["C", 0.5, 0.1667, 0.5271], ["C", 0.6667, 0.5, 0.5271], ["C", 0.8333, 0.8333, 0.5271], ["C", 0.6667, 1.0, 0.5271], ["C", 0.8333, 0.3333, 0.5271], ["C", 0.0, 0.6667, 0.5271], ["C", 0.0, 0.1667, 0.5271], ["Si", 0.1667, 0.5, 0.486], ["Si", 0.3333, 0.8333, 0.486], ["Si", 0.1667, 1.0, 0.486], ["Si", 0.3333, 0.3333, 0.486], ["Si", 0.5, 0.6667, 0.486], ["Si", 0.5, 0.1667, 0.486], ["Si", 0.6667, 0.5, 0.486], ["Si", 0.8333, 0.8333, 0.486], ["Si", 0.6667, 1.0, 0.486], ["Si", 0.8333, 0.3333, 0.486], ["Si", 0.0, 0.6667, 0.486], ["Si", 0.0, 0.1667, 0.486], ["C", 0.1667, 0.6667, 0.4723], ["C", 0.3333, 0.0, 0.4723], ["C", 0.1667, 0.1667, 0.4723], ["C", 0.3333, 0.5, 0.4723], ["C", 0.5, 0.8333, 0.4723], ["C", 0.5, 0.3333, 0.4723], ["C", 0.6667, 0.6667, 0.4723], ["C", 0.8333, 0.0, 0.4723], ["C", 0.6667, 0.1667, 0.4723], ["C", 0.8333, 0.5, 0.4723], ["C", 0.0, 0.8333, 0.4723], ["C", 0.0, 0.3333, 0.4723], ["Si", 0.1667, 0.6667, 0.4313], ["Si", 0.3333, 0.0, 0.4313], ["Si", 0.1667, 0.1667, 0.4313], ["Si", 0.3333, 0.5, 0.4313], ["Si", 0.5, 0.8333, 0.4313], ["Si", 0.5, 0.3333, 0.4313], ["Si", 0.6667, 0.6667, 0.4313], ["Si", 0.8333, 0.0, 0.4313], ["Si", 0.6667, 0.1667, 0.4313], ["Si", 0.8333, 0.5, 0.4313], ["Si", 0.0, 0.8333, 0.4313], ["Si", 0.0, 0.3333, 0.4313], ["C", 1.0, 0.5, 0.4177], ["C", 0.1667, 0.8333, 0.4177], ["C", 0.0, 0.0, 0.4177], ["C", 0.1667, 0.3333, 0.4177], ["C", 0.3333, 0.6667, 0.4177], ["C", 0.3333, 0.1667, 0.4177], ["C", 0.5, 0.5, 0.4177], ["C", 0.6667, 0.8333, 0.4177], ["C", 0.5, 1.0, 0.4177], ["C", 0.6667, 0.3333, 0.4177], ["C", 0.8333, 0.6667, 0.4177], ["C", 0.8333, 0.1667, 0.4177], ["Si", 1.0, 0.5, 0.3766], ["Si", 0.1667, 0.8333, 0.3766], ["Si", 0.0, 0.0, 0.3766], ["Si", 0.1667, 0.3333, 0.3766], ["Si", 0.3333, 0.6667, 0.3766], ["Si", 0.3333, 0.1667, 0.3766], ["Si", 0.5, 0.5, 0.3766], ["Si", 0.6667, 0.8333, 0.3766], ["Si", 0.5, 1.0, 0.3766], ["Si", 0.6667, 0.3333, 0.3766], ["Si", 0.8333, 0.6667, 0.3766], ["Si", 0.8333, 0.1667, 0.3766], ["C", 0.1667, 0.6667, 0.3629], ["C", 0.3333, 0.0, 0.3629], ["C", 0.1667, 0.1667, 0.3629], ["C", 0.3333, 0.5, 0.3629], ["C", 0.5, 0.8333, 0.3629], ["C", 0.5, 0.3333, 0.3629], ["C", 0.6667, 0.6667, 0.3629], ["C", 0.8333, 0.0, 0.3629], ["C", 0.6667, 0.1667, 0.3629], ["C", 0.8333, 0.5, 0.3629], ["C", 0.0, 0.8333, 0.3629], ["C", 0.0, 0.3333, 0.3629], ["H", 0.1667, 0.6667, 0.3396], ["H", 0.3333, 0.0, 0.3396], ["H", 0.1667, 0.1667, 0.3396], ["H", 0.3333, 0.5, 0.3396], ["H", 0.5, 0.8333, 0.3396], ["H", 0.5, 0.3333, 0.3396], ["H", 0.6667, 0.6667, 0.3396], ["H", 0.8333, 0.0, 0.3396], ["H", 0.6667, 0.1667, 0.3396], ["H", 0.8333, 0.5, 0.3396], ["H", 0.0, 0.8333, 0.3396], ["H", 0.0, 0.3333, 0.3396], ["Si", 0.9975, 0.4909, 0.9985], ["Si", 0.1687, 0.8399, 0.0046], ["Si", 0.9969, 0.9951, 1.0], ["Si", 0.1663, 0.3281, 0.9987], ["Si", 0.3309, 0.6663, 0.9997], ["Si", 0.3416, 0.1694, 0.9976], ["Si", 0.4998, 0.5029, 0.0], ["Si", 0.6655, 0.8295, 0.9977], ["Si", 0.4992, 0.9955, 0.9993], ["Si", 0.6686, 0.33, 0.0001], ["Si", 0.8425, 0.6625, 0.9955], ["Si", 0.8341, 0.1667, 0.9988], ["C", 0.163, 0.6642, 0.0133], ["C", 0.3386, 0.0041, 0.0143], ["C", 0.1681, 0.1627, 0.0125], ["C", 0.33, 0.4983, 0.0133], ["C", 0.4998, 0.8293, 0.0133], ["C", 0.5027, 0.3358, 0.0133], ["C", 0.6728, 0.6667, 0.0119], ["C", 0.8314, 0.998, 0.0125], ["C", 0.6666, 0.1629, 0.0137], ["C", 0.8359, 0.4973, 0.0128], ["C", 0.9973, 0.8313, 0.0142], ["C", 0.0017, 0.3303, 0.0133], ["Si", 0.1657, 0.6661, 0.0547], ["Si", 0.3344, 0.0012, 0.055], ["Si", 0.1672, 0.1661, 0.0539], ["Si", 0.3325, 0.4996, 0.0544], ["Si", 0.5004, 0.8325, 0.0543], ["Si", 0.5004, 0.3337, 0.0542], ["Si", 0.6687, 0.6669, 0.0535], ["Si", 0.8325, 0.9995, 0.054], ["Si", 0.6667, 0.1659, 0.0544], ["Si", 0.8338, 0.5, 0.054], ["Si", 0.9989, 0.8327, 0.0549], ["Si", 0.0002, 0.3329, 0.0543], ["C", 0.1667, 0.5, 0.0683], ["C", 0.3333, 0.8333, 0.0683], ["C", 0.1667, 1.0, 0.0683], ["C", 0.3333, 0.3333, 0.0683], ["C", 0.5, 0.6667, 0.0683], ["C", 0.5, 0.1667, 0.0683], ["C", 0.6667, 0.5, 0.0683], ["C", 0.8333, 0.8333, 0.0683], ["C", 0.6667, 1.0, 0.0683], ["C", 0.8333, 0.3333, 0.0683], ["C", 0.0, 0.6667, 0.0683], ["C", 0.0, 0.1667, 0.0683], ["Si", 0.1667, 0.5, 0.1094], ["Si", 0.3333, 0.8333, 0.1094], ["Si", 0.1667, 1.0, 0.1094], ["Si", 0.3333, 0.3333, 0.1094], ["Si", 0.5, 0.6667, 0.1094], ["Si", 0.5, 0.1667, 0.1094], ["Si", 0.6667, 0.5, 0.1094], ["Si", 0.8333, 0.8333, 0.1094], ["Si", 0.6667, 1.0, 0.1094], ["Si", 0.8333, 0.3333, 0.1094], ["Si", 0.0, 0.6667, 0.1094], ["Si", 0.0, 0.1667, 0.1094], ["C", 0.1667, 0.6667, 0.1231], ["C", 0.3333, 0.0, 0.1231], ["C", 0.1667, 0.1667, 0.1231], ["C", 0.3333, 0.5, 0.1231], ["C", 0.5, 0.8333, 0.1231], ["C", 0.5, 0.3333, 0.1231], ["C", 0.6667, 0.6667, 0.1231], ["C", 0.8333, 0.0, 0.1231], ["C", 0.6667, 0.1667, 0.1231], ["C", 0.8333, 0.5, 0.1231], ["C", 0.0, 0.8333, 0.1231], ["C", 0.0, 0.3333, 0.1231], ["Si", 0.1667, 0.6667, 0.1641], ["Si", 0.3333, 0.0, 0.1641], ["Si", 0.1667, 0.1667, 0.1641], ["Si", 0.3333, 0.5, 0.1641], ["Si", 0.5, 0.8333, 0.1641], ["Si", 0.5, 0.3333, 0.1641], ["Si", 0.6667, 0.6667, 0.1641], ["Si", 0.8333, 0.0, 0.1641], ["Si", 0.6667, 0.1667, 0.1641], ["Si", 0.8333, 0.5, 0.1641], ["Si", 0.0, 0.8333, 0.1641], ["Si", 0.0, 0.3333, 0.1641], ["C", 1.0, 0.5, 0.1777], ["C", 0.1667, 0.8333, 0.1777], ["C", 0.0, 0.0, 0.1777], ["C", 0.1667, 0.3333, 0.1777], ["C", 0.3333, 0.6667, 0.1777], ["C", 0.3333, 0.1667, 0.1777], ["C", 0.5, 0.5, 0.1777], ["C", 0.6667, 0.8333, 0.1777], ["C", 0.5, 1.0, 0.1777], ["C", 0.6667, 0.3333, 0.1777], ["C", 0.8333, 0.6667, 0.1777], ["C", 0.8333, 0.1667, 0.1777], ["Si", 1.0, 0.5, 0.2188], ["Si", 0.1667, 0.8333, 0.2188], ["Si", 0.0, 0.0, 0.2188], ["Si", 0.1667, 0.3333, 0.2188], ["Si", 0.3333, 0.6667, 0.2188], ["Si", 0.3333, 0.1667, 0.2188], ["Si", 0.5, 0.5, 0.2188], ["Si", 0.6667, 0.8333, 0.2188], ["Si", 0.5, 1.0, 0.2188], ["Si", 0.6667, 0.3333, 0.2188], ["Si", 0.8333, 0.6667, 0.2188], ["Si", 0.8333, 0.1667, 0.2188], ["C", 0.1667, 0.6667, 0.2325], ["C", 0.3333, 0.0, 0.2325], ["C", 0.1667, 0.1667, 0.2325], ["C", 0.3333, 0.5, 0.2325], ["C", 0.5, 0.8333, 0.2325], ["C", 0.5, 0.3333, 0.2325], ["C", 0.6667, 0.6667, 0.2325], ["C", 0.8333, 0.0, 0.2325], ["C", 0.6667, 0.1667, 0.2325], ["C", 0.8333, 0.5, 0.2325], ["C", 0.0, 0.8333, 0.2325], ["C", 0.0, 0.3333, 0.2325], ["H", 0.1667, 0.6667, 0.2558], ["H", 0.3333, 0.0, 0.2558], ["H", 0.1667, 0.1667, 0.2558], ["H", 0.3333, 0.5, 0.2558], ["H", 0.5, 0.8333, 0.2558], ["H", 0.5, 0.3333, 0.2558], ["H", 0.6667, 0.6667, 0.2558], ["H", 0.8333, 0.0, 0.2558], ["H", 0.6667, 0.1667, 0.2558], ["H", 0.8333, 0.5, 0.2558], ["H", 0.0, 0.8333, 0.2558], ["H", 0.0, 0.3333, 0.2558], ["O", 0.9876, 0.9794, 0.9641], ["Y", 0.6457, 0.6502, 0.8587], ["Y", 0.2496, 0.4329, 0.7313], ["O", 0.8851, 0.8279, 0.8831], ["O", 0.2664, 0.2497, 0.8168], ["O", 0.2153, 0.4515, 0.784], ["Y", 0.4645, 0.8161, 0.7379], ["O", 0.4473, 0.8118, 0.8985], ["Y", 0.5364, 0.3715, 0.938], ["O", 0.2878, 0.2685, 0.7513], ["O", 0.312, 0.1445, 0.6879], ["O", 0.7986, 0.7108, 0.8203], ["O", 0.8133, 0.8239, 0.7562], ["Y", 0.3201, 0.9723, 0.6599], ["O", 0.2226, 0.6374, 0.7416], ["O", 0.4791, 0.1762, 0.778], ["O", 0.3314, 0.6668, 0.6326], ["Y", 0.0031, 0.479, 0.7641], ["N", 0.299, 0.4366, 0.6823], ["O", 0.1573, 0.3101, 0.9631], ["O", 0.3152, 0.6724, 0.9644], ["O", 0.6336, 0.6144, 0.912], ["O", 0.6742, 0.3251, 0.9649], ["Y", 0.1043, 0.7377, 0.7178], ["Y", 0.997, 0.756, 0.8502], ["O", 0.048, 0.6266, 0.8038], ["O", 0.1638, 0.9176, 0.7538], ["N", 0.6445, 0.2942, 0.9068], ["O", 0.2678, 0.4903, 0.907], ["O", 0.925, 0.0743, 0.6849], ["Y", 0.1431, 0.1873, 0.6646], ["O", 0.1582, 0.8229, 0.6323], ["Y", 0.9258, 0.3767, 0.8407], ["Y", 0.1317, 0.7154, 0.9493], ["O", 0.816, 0.1011, 0.9072], ["O", 0.4906, 0.9858, 0.9646], ["Y", 0.0496, 0.219, 0.7938], ["O", 0.4949, 0.597, 0.7488], ["Y", 0.3038, 0.0647, 0.8124], ["Y", 0.6744, 0.817, 0.7982], ["O", 0.9802, 0.4935, 0.6297], ["O", 0.4887, 0.5124, 0.965], ["N", 0.6537, 0.8074, 0.6941], ["Y", 0.6594, 0.1203, 0.7853], ["Y", 0.8483, 0.5151, 0.9074], ["Y", 0.4129, 0.4304, 0.7884], ["Y", 0.7045, 0.6532, 0.7241], ["O", 0.9276, 0.7462, 0.6916], ["Y", 0.4885, 0.6508, 0.6624], ["O", 0.4033, 0.0861, 0.853], ["O", 0.0823, 0.7222, 0.904], ["O", 0.476, 0.4221, 0.8642], ["Y", 0.9657, 0.7739, 0.7815], ["O", 0.9839, 0.4333, 0.8925], ["O", 0.6612, 0.3469, 0.634], ["O", 0.6606, 0.8226, 0.9619], ["O", 0.8883, 0.3154, 0.7951], ["Y", 0.5101, 0.9473, 0.8567], ["O", 0.6769, 0.8776, 0.848], ["O", 0.0113, 0.4902, 0.9625], ["O", 0.325, 0.1645, 0.6318], ["O", 0.6902, 0.1794, 0.8391], ["O", 0.0145, 0.009, 0.6315], ["Y", 0.2205, 0.6422, 0.8823], ["O", 0.83, 0.1647, 0.6322], ["Y", 0.1452, 0.4977, 0.6578], ["O", 0.2841, 0.794, 0.8452], ["O", 0.654, 0.0492, 0.7339], ["Y", 0.6985, 0.0284, 0.6654], ["Y", 0.1666, 0.135, 0.9398], ["O", 0.8405, 0.1801, 0.9636], ["Y", 0.0183, 0.3131, 0.9255], ["N", 0.3571, 0.1763, 0.961], ["Y", 0.653, 0.1216, 0.934], ["Y", 0.8855, 0.0327, 0.8701], ["Y", 0.8187, 0.8042, 0.9325], ["Y", 0.851, 0.5339, 0.6641], ["O", 0.1096, 0.1853, 0.8978], ["O", 0.0283, 0.5421, 0.6896], ["O", 0.6535, 0.4798, 0.6906], ["Y", 0.4837, 0.3425, 0.6626], ["O", 0.9071, 0.6057, 0.7471], ["O", 0.1794, 0.5003, 0.8455], ["O", 0.3405, 0.8926, 0.7029], ["O", 0.4841, 0.6137, 0.8182], ["O", 0.1493, 0.3277, 0.6297], ["Y", 0.8515, 0.042, 0.7339], ["Y", 0.242, 0.3441, 0.8616], ["O", 0.003, 0.2134, 0.8409], ["O", 0.5037, 0.5064, 0.6309], ["Y", 0.8567, 0.8508, 0.6625], ["O", 0.0149, 0.2772, 0.7429], ["N", 0.8804, 0.6702, 0.9588], ["Y", 0.344, 0.111, 0.7374], ["O", 0.0781, 0.9261, 0.8189], ["O", 0.8307, 0.6767, 0.6314], ["O", 0.5095, 0.0048, 0.6348], ["Y", 0.5862, 0.2962, 0.8614], ["O", 0.6688, 0.8425, 0.6329], ["Y", 0.4584, 0.6569, 0.9308], ["O", 0.8152, 0.5205, 0.8606], ["O", 0.8278, 0.0446, 0.7838], ["N", 0.4942, 0.8727, 0.7872], ["Y", 0.2896, 0.6646, 0.8079]]}, "structure_after_r2scan": {"lattice_angstrom": [[9.228, 5.328, 0.0], [-9.228, 5.328, 0.0], [0.0, 0.0, 46.028]], "sites_fractional": [["Si", 0.9979, 0.4978, 0.5943], ["Si", 0.1639, 0.8289, 0.5966], ["Si", 0.0028, 0.9993, 0.5955], ["Si", 0.1636, 0.3299, 0.5942], ["Si", 0.3331, 0.6657, 0.5964], ["Si", 0.3324, 0.1648, 0.5958], ["Si", 0.5016, 0.4992, 0.5952], ["Si", 0.6697, 0.8352, 0.5965], ["Si", 0.5046, 0.0012, 0.5978], ["Si", 0.667, 0.3342, 0.5977], ["Si", 0.8335, 0.6666, 0.5955], ["Si", 0.8354, 0.1678, 0.5967], ["C", 0.1674, 0.6654, 0.5821], ["C", 0.3349, 0.9979, 0.5836], ["C", 0.1677, 0.1653, 0.5815], ["C", 0.3335, 0.4993, 0.5824], ["C", 0.5013, 0.8335, 0.5835], ["C", 0.5, 0.3316, 0.5825], ["C", 0.6672, 0.6679, 0.5823], ["C", 0.8351, 0.0005, 0.5826], ["C", 0.6676, 0.1675, 0.5834], ["C", 0.8315, 0.4993, 0.582], ["C", 0.0005, 0.8322, 0.5819], ["C", 0.9988, 0.3319, 0.5812], ["Si", 0.167, 0.6666, 0.541], ["Si", 0.3339, 0.9995, 0.5415], ["Si", 0.1668, 0.1662, 0.5406], ["Si", 0.3333, 0.5, 0.541], ["Si", 0.5002, 0.8335, 0.5414], ["Si", 0.5001, 0.3328, 0.5411], ["Si", 0.6669, 0.6673, 0.541], ["Si", 0.8335, 1.0, 0.5412], ["Si", 0.6666, 0.167, 0.5416], ["Si", 0.8324, 0.4995, 0.5409], ["Si", 0.0001, 0.833, 0.5409], ["Si", 0.9992, 0.3326, 0.5405], ["C", 0.1667, 0.5, 0.5271], ["C", 0.3333, 0.8333, 0.5271], ["C", 0.1667, 1.0, 0.5271], ["C", 0.3333, 0.3333, 0.5271], ["C", 0.5, 0.6667, 0.5271], ["C", 0.5, 0.1667, 0.5271], ["C", 0.6667, 0.5, 0.5271], ["C", 0.8333, 0.8333, 0.5271], ["C", 0.6667, 1.0, 0.5271], ["C", 0.8333, 0.3333, 0.5271], ["C", 0.0, 0.6667, 0.5271], ["C", 0.0, 0.1667, 0.5271], ["Si", 0.1667, 0.5, 0.486], ["Si", 0.3333, 0.8333, 0.486], ["Si", 0.1667, 1.0, 0.486], ["Si", 0.3333, 0.3333, 0.486], ["Si", 0.5, 0.6667, 0.486], ["Si", 0.5, 0.1667, 0.486], ["Si", 0.6667, 0.5, 0.486], ["Si", 0.8333, 0.8333, 0.486], ["Si", 0.6667, 1.0, 0.486], ["Si", 0.8333, 0.3333, 0.486], ["Si", 0.0, 0.6667, 0.486], ["Si", 0.0, 0.1667, 0.486], ["C", 0.1667, 0.6667, 0.4723], ["C", 0.3333, 0.0, 0.4723], ["C", 0.1667, 0.1667, 0.4723], ["C", 0.3333, 0.5, 0.4723], ["C", 0.5, 0.8333, 0.4723], ["C", 0.5, 0.3333, 0.4723], ["C", 0.6667, 0.6667, 0.4723], ["C", 0.8333, 0.0, 0.4723], ["C", 0.6667, 0.1667, 0.4723], ["C", 0.8333, 0.5, 0.4723], ["C", 0.0, 0.8333, 0.4723], ["C", 0.0, 0.3333, 0.4723], ["Si", 0.1667, 0.6667, 0.4313], ["Si", 0.3333, 0.0, 0.4313], ["Si", 0.1667, 0.1667, 0.4313], ["Si", 0.3333, 0.5, 0.4313], ["Si", 0.5, 0.8333, 0.4313], ["Si", 0.5, 0.3333, 0.4313], ["Si", 0.6667, 0.6667, 0.4313], ["Si", 0.8333, 0.0, 0.4313], ["Si", 0.6667, 0.1667, 0.4313], ["Si", 0.8333, 0.5, 0.4313], ["Si", 0.0, 0.8333, 0.4313], ["Si", 0.0, 0.3333, 0.4313], ["C", 1.0, 0.5, 0.4177], ["C", 0.1667, 0.8333, 0.4177], ["C", 0.0, 0.0, 0.4177], ["C", 0.1667, 0.3333, 0.4177], ["C", 0.3333, 0.6667, 0.4177], ["C", 0.3333, 0.1667, 0.4177], ["C", 0.5, 0.5, 0.4177], ["C", 0.6667, 0.8333, 0.4177], ["C", 0.5, 1.0, 0.4177], ["C", 0.6667, 0.3333, 0.4177], ["C", 0.8333, 0.6667, 0.4177], ["C", 0.8333, 0.1667, 0.4177], ["Si", 1.0, 0.5, 0.3766], ["Si", 0.1667, 0.8333, 0.3766], ["Si", 0.0, 0.0, 0.3766], ["Si", 0.1667, 0.3333, 0.3766], ["Si", 0.3333, 0.6667, 0.3766], ["Si", 0.3333, 0.1667, 0.3766], ["Si", 0.5, 0.5, 0.3766], ["Si", 0.6667, 0.8333, 0.3766], ["Si", 0.5, 1.0, 0.3766], ["Si", 0.6667, 0.3333, 0.3766], ["Si", 0.8333, 0.6667, 0.3766], ["Si", 0.8333, 0.1667, 0.3766], ["C", 0.1667, 0.6667, 0.3629], ["C", 0.3333, 0.0, 0.3629], ["C", 0.1667, 0.1667, 0.3629], ["C", 0.3333, 0.5, 0.3629], ["C", 0.5, 0.8333, 0.3629], ["C", 0.5, 0.3333, 0.3629], ["C", 0.6667, 0.6667, 0.3629], ["C", 0.8333, 0.0, 0.3629], ["C", 0.6667, 0.1667, 0.3629], ["C", 0.8333, 0.5, 0.3629], ["C", 0.0, 0.8333, 0.3629], ["C", 0.0, 0.3333, 0.3629], ["H", 0.1667, 0.6667, 0.3396], ["H", 0.3333, 0.0, 0.3396], ["H", 0.1667, 0.1667, 0.3396], ["H", 0.3333, 0.5, 0.3396], ["H", 0.5, 0.8333, 0.3396], ["H", 0.5, 0.3333, 0.3396], ["H", 0.6667, 0.6667, 0.3396], ["H", 0.8333, 0.0, 0.3396], ["H", 0.6667, 0.1667, 0.3396], ["H", 0.8333, 0.5, 0.3396], ["H", 0.0, 0.8333, 0.3396], ["H", 0.0, 0.3333, 0.3396], ["Si", 0.9952, 0.496, 0.997], ["Si", 0.1612, 0.8317, 0.0087], ["Si", 0.9962, 0.9987, 0.0003], ["Si", 0.1665, 0.3286, 0.9985], ["Si", 0.329, 0.6676, 0.0], ["Si", 0.3321, 0.1624, 0.9952], ["Si", 0.4985, 0.5026, 0.9988], ["Si", 0.6645, 0.8322, 0.9996], ["Si", 0.5, 0.9958, 0.0003], ["Si", 0.664, 0.3308, 0.0005], ["Si", 0.831, 0.6607, 0.9948], ["Si", 0.8388, 0.1698, 0.9991], ["C", 0.1604, 0.663, 0.0135], ["C", 0.3328, 0.9992, 0.0128], ["C", 0.1671, 0.1632, 0.0125], ["C", 0.33, 0.4998, 0.0125], ["C", 0.4975, 0.8303, 0.014], ["C", 0.4949, 0.3315, 0.0122], ["C", 0.6677, 0.6662, 0.0123], ["C", 0.8317, 0.9997, 0.0134], ["C", 0.6667, 0.1638, 0.0132], ["C", 0.8326, 0.4984, 0.0124], ["C", 0.9937, 0.8302, 0.0133], ["C", 0.0034, 0.3356, 0.0127], ["Si", 0.1651, 0.665, 0.0554], ["Si", 0.3336, 0.001, 0.0552], ["Si", 0.1673, 0.1667, 0.0538], ["Si", 0.3331, 0.4999, 0.054], ["Si", 0.5002, 0.8325, 0.0547], ["Si", 0.4982, 0.3331, 0.0536], ["Si", 0.6672, 0.6657, 0.0536], ["Si", 0.8329, 0.0004, 0.0543], ["Si", 0.6674, 0.1658, 0.0543], ["Si", 0.8331, 0.4998, 0.0536], ["Si", 0.9975, 0.8322, 0.0552], ["Si", 0.0002, 0.3338, 0.0539], ["C", 0.1667, 0.5, 0.0683], ["C", 0.3333, 0.8333, 0.0683], ["C", 0.1667, 1.0, 0.0683], ["C", 0.3333, 0.3333, 0.0683], ["C", 0.5, 0.6667, 0.0683], ["C", 0.5, 0.1667, 0.0683], ["C", 0.6667, 0.5, 0.0683], ["C", 0.8333, 0.8333, 0.0683], ["C", 0.6667, 1.0, 0.0683], ["C", 0.8333, 0.3333, 0.0683], ["C", 0.0, 0.6667, 0.0683], ["C", 0.0, 0.1667, 0.0683], ["Si", 0.1667, 0.5, 0.1094], ["Si", 0.3333, 0.8333, 0.1094], ["Si", 0.1667, 1.0, 0.1094], ["Si", 0.3333, 0.3333, 0.1094], ["Si", 0.5, 0.6667, 0.1094], ["Si", 0.5, 0.1667, 0.1094], ["Si", 0.6667, 0.5, 0.1094], ["Si", 0.8333, 0.8333, 0.1094], ["Si", 0.6667, 1.0, 0.1094], ["Si", 0.8333, 0.3333, 0.1094], ["Si", 0.0, 0.6667, 0.1094], ["Si", 0.0, 0.1667, 0.1094], ["C", 0.1667, 0.6667, 0.1231], ["C", 0.3333, 0.0, 0.1231], ["C", 0.1667, 0.1667, 0.1231], ["C", 0.3333, 0.5, 0.1231], ["C", 0.5, 0.8333, 0.1231], ["C", 0.5, 0.3333, 0.1231], ["C", 0.6667, 0.6667, 0.1231], ["C", 0.8333, 0.0, 0.1231], ["C", 0.6667, 0.1667, 0.1231], ["C", 0.8333, 0.5, 0.1231], ["C", 0.0, 0.8333, 0.1231], ["C", 0.0, 0.3333, 0.1231], ["Si", 0.1667, 0.6667, 0.1641], ["Si", 0.3333, 0.0, 0.1641], ["Si", 0.1667, 0.1667, 0.1641], ["Si", 0.3333, 0.5, 0.1641], ["Si", 0.5, 0.8333, 0.1641], ["Si", 0.5, 0.3333, 0.1641], ["Si", 0.6667, 0.6667, 0.1641], ["Si", 0.8333, 0.0, 0.1641], ["Si", 0.6667, 0.1667, 0.1641], ["Si", 0.8333, 0.5, 0.1641], ["Si", 0.0, 0.8333, 0.1641], ["Si", 0.0, 0.3333, 0.1641], ["C", 1.0, 0.5, 0.1777], ["C", 0.1667, 0.8333, 0.1777], ["C", 0.0, 0.0, 0.1777], ["C", 0.1667, 0.3333, 0.1777], ["C", 0.3333, 0.6667, 0.1777], ["C", 0.3333, 0.1667, 0.1777], ["C", 0.5, 0.5, 0.1777], ["C", 0.6667, 0.8333, 0.1777], ["C", 0.5, 1.0, 0.1777], ["C", 0.6667, 0.3333, 0.1777], ["C", 0.8333, 0.6667, 0.1777], ["C", 0.8333, 0.1667, 0.1777], ["Si", 1.0, 0.5, 0.2188], ["Si", 0.1667, 0.8333, 0.2188], ["Si", 0.0, 0.0, 0.2188], ["Si", 0.1667, 0.3333, 0.2188], ["Si", 0.3333, 0.6667, 0.2188], ["Si", 0.3333, 0.1667, 0.2188], ["Si", 0.5, 0.5, 0.2188], ["Si", 0.6667, 0.8333, 0.2188], ["Si", 0.5, 1.0, 0.2188], ["Si", 0.6667, 0.3333, 0.2188], ["Si", 0.8333, 0.6667, 0.2188], ["Si", 0.8333, 0.1667, 0.2188], ["C", 0.1667, 0.6667, 0.2325], ["C", 0.3333, 0.0, 0.2325], ["C", 0.1667, 0.1667, 0.2325], ["C", 0.3333, 0.5, 0.2325], ["C", 0.5, 0.8333, 0.2325], ["C", 0.5, 0.3333, 0.2325], ["C", 0.6667, 0.6667, 0.2325], ["C", 0.8333, 0.0, 0.2325], ["C", 0.6667, 0.1667, 0.2325], ["C", 0.8333, 0.5, 0.2325], ["C", 0.0, 0.8333, 0.2325], ["C", 0.0, 0.3333, 0.2325], ["H", 0.1667, 0.6667, 0.2558], ["H", 0.3333, 0.0, 0.2558], ["H", 0.1667, 0.1667, 0.2558], ["H", 0.3333, 0.5, 0.2558], ["H", 0.5, 0.8333, 0.2558], ["H", 0.5, 0.3333, 0.2558], ["H", 0.6667, 0.6667, 0.2558], ["H", 0.8333, 0.0, 0.2558], ["H", 0.6667, 0.1667, 0.2558], ["H", 0.8333, 0.5, 0.2558], ["H", 0.0, 0.8333, 0.2558], ["H", 0.0, 0.3333, 0.2558], ["O", 0.9863, 0.9885, 0.9648], ["Y", 0.6449, 0.6392, 0.8605], ["Y", 0.2735, 0.4112, 0.7307], ["O", 0.9729, 0.9355, 0.8954], ["O", 0.3026, 0.2333, 0.8194], ["O", 0.2371, 0.4322, 0.7844], ["Y", 0.4818, 0.7999, 0.7325], ["O", 0.4164, 0.8383, 0.9084], ["Y", 0.5265, 0.3619, 0.9351], ["O", 0.2752, 0.2263, 0.7559], ["O", 0.3167, 0.1339, 0.6889], ["O", 0.8323, 0.7221, 0.8244], ["O", 0.8311, 0.7985, 0.759], ["Y", 0.3242, 0.964, 0.6601], ["O", 0.244, 0.6114, 0.7373], ["O", 0.4884, 0.1453, 0.7773], ["O", 0.3336, 0.6608, 0.633], ["Y", 0.0239, 0.454, 0.763], ["N", 0.3125, 0.4253, 0.6812], ["O", 0.1677, 0.3126, 0.9628], ["O", 0.3129, 0.6815, 0.9648], ["O", 0.6374, 0.6799, 0.907], ["O", 0.6575, 0.3203, 0.9657], ["Y", 0.1105, 0.7167, 0.7186], ["Y", 0.0009, 0.7984, 0.8634], ["O", 0.0849, 0.5969, 0.8025], ["O", 0.1673, 0.8876, 0.7547], ["N", 0.6831, 0.3189, 0.9116], ["O", 0.2948, 0.5289, 0.9072], ["O", 0.9317, 0.0607, 0.684], ["Y", 0.1496, 0.1759, 0.6631], ["O", 0.16, 0.8223, 0.6321], ["Y", 0.9791, 0.3844, 0.8355], ["Y", 0.2774, 0.848, 0.9408], ["O", 0.7328, 0.0233, 0.9056], ["O", 0.4881, 0.9865, 0.9648], ["Y", 0.0885, 0.1941, 0.79], ["O", 0.5087, 0.5333, 0.747], ["Y", 0.3483, 0.0494, 0.8181], ["Y", 0.7088, 0.8151, 0.7991], ["O", 0.993, 0.4925, 0.6295], ["O", 0.4926, 0.5105, 0.9632], ["N", 0.66, 0.7874, 0.6962], ["Y", 0.6753, 0.0998, 0.7762], ["Y", 0.886, 0.5442, 0.9204], ["Y", 0.4356, 0.406, 0.7882], ["Y", 0.7252, 0.6311, 0.7254], ["O", 0.9381, 0.7359, 0.6923], ["Y", 0.4948, 0.6441, 0.662], ["O", 0.4782, 0.1133, 0.8556], ["O", 0.1167, 0.7617, 0.905], ["O", 0.4902, 0.4054, 0.875], ["Y", 0.992, 0.7465, 0.7873], ["O", 0.0147, 0.4731, 0.8908], ["O", 0.6648, 0.3429, 0.6336], ["O", 0.6575, 0.8348, 0.9641], ["O", 0.8735, 0.3003, 0.7932], ["Y", 0.5643, 0.9689, 0.8677], ["O", 0.7052, 0.8819, 0.8485], ["O", 0.0085, 0.5042, 0.9609], ["O", 0.3272, 0.1601, 0.632], ["O", 0.7784, 0.206, 0.8555], ["O", 0.0115, 0.0006, 0.6312], ["Y", 0.2372, 0.6618, 0.8794], ["O", 0.8335, 0.1649, 0.6323], ["Y", 0.1509, 0.4862, 0.6584], ["O", 0.3672, 0.8142, 0.8434], ["O", 0.6802, 0.0441, 0.7288], ["Y", 0.71, 0.0268, 0.6651], ["Y", 0.141, 0.1217, 0.934], ["O", 0.855, 0.1846, 0.9638], ["Y", 0.0867, 0.3944, 0.9277], ["N", 0.3319, 0.1461, 0.9571], ["Y", 0.6739, 0.1365, 0.9375], ["Y", 0.8943, 0.0763, 0.8716], ["Y", 0.8162, 0.8318, 0.9333], ["Y", 0.8575, 0.5242, 0.6627], ["O", 0.1071, 0.2355, 0.8983], ["O", 0.0269, 0.5236, 0.6895], ["O", 0.6667, 0.461, 0.6909], ["Y", 0.4885, 0.3364, 0.6635], ["O", 0.9269, 0.5865, 0.7492], ["O", 0.2222, 0.5095, 0.8457], ["O", 0.348, 0.8833, 0.7034], ["O", 0.5112, 0.5926, 0.818], ["O", 0.1498, 0.3196, 0.6296], ["Y", 0.8684, 0.0166, 0.7326], ["Y", 0.2677, 0.3446, 0.8603], ["O", 0.0441, 0.2174, 0.8365], ["O", 0.5095, 0.5012, 0.6309], ["Y", 0.8612, 0.8381, 0.663], ["O", 0.0349, 0.2557, 0.7425], ["N", 0.8417, 0.6651, 0.9579], ["Y", 0.3419, 0.0813, 0.7384], ["O", 0.1264, 0.8948, 0.8244], ["O", 0.8328, 0.6701, 0.6313], ["O", 0.5141, 0.0018, 0.6348], ["Y", 0.6548, 0.3281, 0.8671], ["O", 0.6742, 0.8399, 0.6334], ["Y", 0.4733, 0.679, 0.9336], ["O", 0.8176, 0.583, 0.8749], ["O", 0.8545, 0.0373, 0.7817], ["N", 0.526, 0.8494, 0.7794], ["Y", 0.3308, 0.6612, 0.8069]]}, "definitions": "The barrier for holes is the channel's valence edge less the insulator's, and that for electrons is the insulator's conduction edge less the channel's. By our own rule, the glass's valence edge passes over one filled level for every 20 anions, which in oxides usually puts it 0.2 to 0.7 eV under the highest, and with nitrogen can put it further. Its conduction edge passes over up to as many empty levels that are spread over fewer than ten atoms.", "run_times": ["r²SCAN and HSE06 on the channel's crystal (8 atoms): 8 s on 16 vCPUs (Intel Xeon).", "melt, quench and vibrations of the glass with PET-MAD, 6 runs (102 atoms): 1,821 to 2,378 s each on 4 vCPUs (AMD EPYC).", "r²SCAN relaxation of the glass in the DFT code, 6 runs (102 atoms): 200 to 579 s each on 16 vCPUs (AMD EPYC, Intel Xeon).", "levels of the glass in the DFT code, once with HSE06 and twice with dielectric-dependent PBE0, 6 runs (102 atoms): 327 to 630 s each on 16 vCPUs (AMD EPYC, Intel Xeon).", "melt and quench of the insulator on the channel with PET-MAD, 10 runs (272 atoms): 555 to 1,531 s each on 16 vCPUs (AMD EPYC, Intel Xeon).", "r²SCAN relaxation of the stack in the DFT code, 10 runs (368 atoms): 275 to 807 s each on 16 vCPUs (AMD EPYC, Intel Xeon)."]}